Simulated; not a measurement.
{"formula": "CaRuB4", "space_group": "Cmmm", "property": "optical response and colour of a metal", "method": {"name": "r²SCAN", "program": "dft", "known_error": "In our tests on 21 metals, its reflectance near 633 nm missed the measured one by 4 percentage points in the median, but by 19 to 28 in copper, TiN and AuAl₂, and in an earlier test by 38 in VN."}, "notes": ["The spectrum is that of independent particles, without local fields or spin–orbit coupling. The free electrons' damping isn't calculated, but taken as 0.1 eV. The transitions between bands are smeared by 0.1 eV, and their lifetimes, which would smooth peaks and dips, are left out.", "A reflectance is a flat surface's at normal incidence, and the colour is that of its mirror reflection in daylight. They and ε are means over polarisations. The film is free-standing and has that mean ε, and the sunlight is AM1.5G. The sphere is far smaller than the wavelength, and a value for a range is a mean over photon energy.", "The lowest plasmon is taken as the first energy at which ε₁ rises through zero with an ε₂ under 2, or under 5 if that zero is sharp. The strongest peak of energy loss can lie far higher. Over 8 eV ε₁ often grazes zero, so the plasmon can be many eV wide, and another zero could have counted. Its energy hasn't been tested against measurement."], "structure": {"cell": {"a": 7.35, "b": 9.386, "c": 3.519}, "sites": [["Ca", "4i", 0, 0.1988, 0], ["Ru", "4g", 0.326, 0, 0], ["B", "4h", 0.1275, 0, 0.5], ["B", "4j", 0, 0.4089, 0.5], ["B", "8q", 0.222, 0.3426, 0.5]], "relaxed_in": "r²SCAN", "starting_structure": "a calculated one, made by putting other elements into a structure from the Materials Project or the Crystallography Open Database and relaxing it with the learned potential PET-OMat"}, "values": {"unscreened_plasma_energy_of_free_electrons_eV": 3.16, "least_unscreened_plasma_energy_over_polarisations_eV": 2.21, "polarisation_of_plasmon_and_onset": "along c", "lowest_plasmon_eV": 19.28, "interband_onset_eV": null, "reflectance_percent": {"450 nm": 42, "550 nm": 42, "633 nm": 44, "650 nm": 44}, "permittivity_at_633_nm": {"ε1": 8.1, "ε2": 16}, "interband_ε2": {"0.5 eV": 11, "0.75 eV": 15, "1 eV": 9.8, "1.25 eV": 16, "1.5 eV": 17, "2 eV": 16, "3 eV": 13, "5 eV": 7.2}, "colour_CIELAB": {"L*": 71, "a*": 3, "b*": 0, "C*": 3}, "sunlight_absorbed_by_an_opaque_piece_percent": 55, "daylight_through_a_10_nm_film_percent": 31, "width_of_hyperbolic_range_eV": 0.0, "absorption_of_a_small_sphere_in_water_um2_per_um3": {"400 to 700 nm": 13, "700 to 1350 nm": 5.0}, "mean_interband_ε2_from_800_to_2500_nm": 14}, "ground_state": {"method": "r²SCAN", "program": "dft", "energy_above_hull_meV_per_atom": 31, "magnetic_order": "none"}, "notes_on_the_results": {"notes": ["The free electrons' plasma energy is 3.16 eV (3.2 along a, 2.2 along b and 3.9 along c). The plasmon is given for light polarised along c, where the crystal conducts best. That polarisation's ε₁ first rises through zero at 0.81 eV, but with an ε₂ of 7.7 that is too damped to count as a plasmon. The lowest zero that is sharp, or has little loss, is the plasmon at 19.28 eV.", "Up to 8 eV, the mean ε₂ of the transitions between bands has a local peak of 18 at 1.6 eV. For light polarised along c, the ε₂ of the transitions between bands is already over 1 at 0.3 eV, the lowest energy that is looked at, so no onset is given. A clear window, in which it stays under 1 just above the plasmon, is looked for only where the plasmon lies under 5 eV.", "At 633 nm, by axis, ε is 4.7 + 15i along a, 10 + 11i along b and 9.0 + 21i along c. Depending on the polarisation, it reflects 44% along a, 39% along b and 50% along c, a contrast of 11 points.", "The absorption of a small sphere of it in water has no strong, clear peak between 0.5 and 5 eV, but rises to 57 μm² per μm³ by 5 eV. The sphere's plasmon needs ε₁ near −3.5 and a small ε₂.", "From 3.93 eV to 8 eV, the highest that is looked at, ε₁ is negative for one polarisation and positive for another, and that is the widest of several such stretches. But to count as hyperbolic it has to be larger in size than ε₂ in both, and no such range is 0.05 eV wide. Within that stretch it comes nearest at 5.76 eV, where ε is 2.0 + 4.6i along a, 1.6 + 5.5i along b and −2.9 + 7.0i along c."]}, "run_times": {"this_property": ["r²SCAN single point with independent-particle optics (12 atoms, 528 k-points, 264-point k-mesh for the optics, 101 bands, k·p interpolation between the k-points): 57 s on 4 vCPUs (AMD EPYC)."]}}